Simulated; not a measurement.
{"material": "amorphous SiO₂/largely crystalline HfO₂ with an oxide layer of 75% La and 25% Sm", "family": "dipole layers between amorphous silica and largely crystalline hafnia", "design": {"dopant": "La", "codopant": "Sm", "share": 25}, "added_cations_1e14_per_cm2": {"La": 5.44, "Sm": 1.81}, "method": "Learned potentials made this structure. NEP89 quenched the two films, and PET-MAD relaxed them, and then, with every mass set to 25 u, melted the middle of the stack at 5000 K, held it at 3200 K for 4.5 ps, cooled it to 1400 K in 9 ps and then to 100 K, and relaxed it. r²SCAN in our DFT code at 500 eV (PAW, Γ point, dipole correction) then relaxed it for up to 12 steps, towards 0.12 eV/Å. Atoms tagged 0 stayed where the potentials put them, and those tagged 2 moved as one body. The undoped stacks' and crystalline oxides' values were calculated beforehand in our DFT code, with the same PAW files. A threshold shift is the vacuum step of a blank, which is the same stack with a layer of HfO₂, less this stack's. The learned potential is poor for open 4f shells, so it melted Y in place of Sm, and only the DFT relaxation tells the two apart. There Sm is trivalent, with its 4f electrons held in the core, so their levels are left out of the gap.", "check_against_measurements": "This method missed its check: for six elements, differences between mean shifts were 0.32 V off, where 0.25 was allowed and predicting no change gives 0.44. That supports a large change's direction, and not its size. The other quantities are unchecked. No measured shift was compared for Sm.", "limits": "There is no silicon channel, gate metal or fixed charge, and the layer was put at the interface by hand. The potentials have no explicit long-range electrostatics. PET-MAD's energies favour large dipoles more than r²SCAN's do, so it probably exaggerates differences between layers. The slab's free faces can set its gap. The melt's height is fixed by an assumed volume for each oxide, which the added thickness mostly repeats.", "note": "This is one small glass. Its step scatters from glass to glass by 0.6 to 1.2 V, depending on the layer, so only the mean of many is a prediction. A state's shares are as our DFT code divides it among the atoms, and another division would give other shares.", "caution": "Some of these results are doubtful; see the notes after them.", "zero_of_the_shifts": "The blank only adds HfO₂ to HfO₂, which should shift nothing, yet its vacuum step lies 0.26 ± 0.05 V from that of the stack with no layer, for an unknown cause. So the zero of these shifts is unsure by about that much, and those from the blank were mostly more negative than the measured ones.", "threshold_shift_of_all_cells_V": {"mean": -0.629, "standard_error": 0.072, "cells": 127, "mean_from_the_stack_with_no_layer": -0.373}, "r2SCAN": {"vacuum_step_hafnia_less_silica_eV": -0.042, "slab_gap_eV": 4.004, "highest_filled_state_shares": {"O": 0.96, "Si": 0.01, "Hf": 0.01, "Sm": 0.0, "La": 0.02}, "lowest_empty_state_shares": {"O": 0.65, "Si": 0.26, "Hf": 0.0, "Sm": 0.0, "La": 0.09}, "threshold_shift_V": -1.634, "largest_force_left_eV_per_angstrom": 0.058, "dopants": {"La": {"effective_coordination_number": 5.07, "oxygen_bond_angstrom": 2.394, "share_of_its_oxygens_on_Si": 0.62, "share_of_its_oxygens_on_Hf": 0.35}, "Sm": {"effective_coordination_number": 5.58, "oxygen_bond_angstrom": 2.35, "share_of_its_oxygens_on_Si": 0.25, "share_of_its_oxygens_on_Hf": 0.75}}, "Si_O_Si_bridges": 41, "oxygens_on_one_Si": 14, "O_O_bonds": 0}, "structure_from_the_learned_potentials": {"cell_angstrom": [10.5, 10.5, 30.0], "elements": "O O O O Si O O Si Si Si O O Si O O O O Si Si O O O O O Si Si O Si O O O O O Si Si Si O Si Si Si Si O O O O O O Si O O O O O O O O O O Si Si Si O O Si O O Si O O O Si O O O Hf O O Hf O O O Hf O O Hf O Hf Hf O O O O Hf Hf Hf O O O Hf Hf O O O O O O O Hf Hf Hf Hf O O Hf Hf O O O O Hf O O Hf Hf O Hf O Hf O O O Hf O O O O O O Hf O O O O O O O Sm O O La O O O La O Sm La O O O O La La La", "tags": "01001011111001110110111010011010100000000111001001101010000100000110111021211212122221222112111221122222221111111222111112112112121212122222121111111111111111111111", "positions_angstrom": [[6.782, 2.084, 7.699], [8.937, 10.386, 12.952], [2.41, 1.189, 8.497], [6.141, 0.869, 5.46], [8.446, 9.901, 11.462], [6.708, 7.78, 6.728], [5.846, 6.899, 12.431], [10.167, 0.314, 13.976], [10.418, 4.786, 10.01], [5.662, 1.638, 14.457], [8.396, 9.56, 17.379], [4.824, 8.987, 5.581], [7.979, 6.825, 7.146], [3.738, 2.667, 11.879], [4.845, 5.864, 10.296], [9.142, 8.576, 10.858], [10.348, 5.186, 8.382], [2.471, 0.5, 9.947], [8.792, 7.208, 10.061], [9.706, 1.882, 8.102], [1.669, 1.662, 10.756], [4.108, 1.749, 14.905], [10.053, 6.296, 10.534], [5.014, 4.557, 7.897], [4.91, 1.591, 11.349], [10.426, 5.354, 6.766], [1.465, 5.712, 6.314], [10.118, 3.228, 15.047], [2.081, 9.434, 9.624], [2.702, 5.34, 8.592], [9.35, 3.744, 10.562], [10.083, 3.88, 6.21], [1.39, 4.277, 10.707], [9.359, 0.531, 8.936], [7.016, 2.098, 6.087], [4.957, 0.007, 6.188], [5.346, 5.989, 5.638], [6.513, 0.741, 8.557], [1.21, 9.049, 8.22], [5.143, 7.518, 6.248], [9.977, 2.309, 6.556], [7.398, 6.496, 10.451], [10.233, 1.959, 13.939], [6.874, 9.598, 11.53], [9.336, 6.486, 6.271], [7.905, 10.429, 8.575], [3.889, 0.36, 10.763], [2.366, 6.455, 7.465], [0.948, 1.643, 6.221], [5.785, 1.397, 12.71], [5.997, 1.402, 10.049], [7.331, 5.355, 7.335], [8.412, 7.87, 15.256], [8.602, 1.874, 5.747], [3.645, 3.425, 9.681], [1.222, 7.476, 8.01], [6.362, 3.542, 5.686], [3.753, 7.246, 7.111], [2.174, 0.802, 6.901], [6.224, 5.795, 11.334], [5.979, 4.816, 6.616], [10.334, 9.829, 8.495], [5.356, 10.391, 7.786], [4.13, 4.898, 9.213], [1.809, 9.721, 6.873], [1.045, 10.109, 13.703], [2.51, 3.092, 10.814], [3.577, 0.885, 6.08], [9.135, 0.67, 10.566], [9.111, 4.22, 14.24], [9.266, 8.879, 16.15], [8.545, 7.534, 8.466], [7.661, 5.506, 22.714], [6.31, 3.751, 20.002], [2.409, 6.625, 23.01], [2.446, 6.891, 20.829], [5.529, 5.108, 17.431], [9.411, 1.374, 23.012], [9.367, 9.118, 20.064], [7.659, 8.032, 22.522], [7.616, 6.441, 19.096], [4.159, 4.041, 24.11], [4.151, 2.785, 22.527], [5.909, 7.998, 24.473], [2.409, 1.376, 23.012], [2.055, 9.422, 20.158], [5.911, 6.624, 23.005], [4.158, 9.29, 24.108], [2.412, 5.191, 24.54], [7.593, 1.32, 18.516], [5.074, 8.665, 16.492], [0.656, 8.031, 22.524], [7.713, 8.071, 20.4], [2.313, 5.369, 19.292], [4.357, 2.648, 20.337], [5.912, 5.19, 24.534], [0.657, 2.782, 22.529], [3.939, 9.682, 18.713], [2.47, 0.557, 18.84], [5.91, 1.374, 23.01], [9.41, 2.746, 24.482], [2.407, 7.998, 24.48], [5.909, 10.438, 24.537], [2.41, 10.44, 24.538], [4.159, 0.259, 22.718], [7.659, 2.782, 22.526], [5.787, 6.906, 20.922], [9.484, 5.485, 19.125], [7.679, 2.294, 20.308], [0.539, 2.678, 20.245], [4.096, 8.338, 20.232], [9.432, 5.446, 17.147], [0.328, 1.092, 18.786], [0.659, 9.287, 24.109], [7.66, 9.286, 24.107], [9.41, 10.437, 24.538], [6.16, 9.13, 19.738], [2.461, 1.663, 20.78], [3.98, 4.6, 20.095], [9.282, 0.961, 17.537], [9.431, 6.707, 20.903], [7.66, 0.257, 22.72], [4.347, 6.778, 16.605], [5.739, 5.537, 19.359], [9.409, 7.995, 24.476], [0.564, 8.126, 20.391], [0.651, 4.682, 20.224], [7.661, 4.04, 24.107], [5.885, 1.426, 20.919], [9.408, 5.189, 24.536], [5.706, 6.407, 15.194], [0.66, 4.038, 24.113], [4.284, 1.711, 18.566], [5.908, 2.749, 24.478], [9.101, 3.525, 19.424], [0.66, 0.255, 22.719], [0.662, 5.504, 22.72], [2.408, 2.749, 24.484], [9.411, 6.623, 23.007], [4.151, 8.034, 22.524], [9.434, 1.544, 20.974], [4.158, 5.508, 22.719], [2.244, 0.725, 16.874], [2.009, 3.181, 18.775], [0.244, 8.372, 16.458], [4.164, 6.937, 18.797], [5.878, 10.289, 17.821], [2.734, 7.354, 15.577], [9.571, 10.445, 15.481], [6.357, 8.544, 14.373], [6.272, 0.353, 15.264], [2.672, 5.37, 17.293], [9.402, 2.56, 16.362], [2.962, 2.985, 16.548], [4.278, 9.134, 13.281], [0.872, 6.293, 16.348], [8.202, 2.941, 12.349], [1.01, 3.943, 15.437], [0.696, 6.783, 18.774], [6.589, 2.958, 14.632], [6.531, 4.309, 11.755], [7.348, 4.922, 15.807], [2.81, 9.682, 15.101], [4.742, 8.571, 11.3]]}, "structure_after_r2SCAN": {"cell_angstrom": [10.5, 10.5, 30.0], "elements": "O O O O Si O O Si Si Si O O Si O O O O Si Si O O O O O Si Si O Si O O O O O Si Si Si O Si Si Si Si O O O O O O Si O O O O O O O O O O Si Si Si O O Si O O Si O O O Si O O O Hf O O Hf O O O Hf O O Hf O Hf Hf O O O O Hf Hf Hf O O O Hf Hf O O O O O O O Hf Hf Hf Hf O O Hf Hf O O O O Hf O O Hf Hf O Hf O Hf O O O Hf O O O O O O Hf O O O O O O O Sm O O La O O O La O Sm La O O O O La La La", "tags": "01001011111001110110111010011010100000000111001001101010000100000110111021211212122221222112111221122222221111111222111112112112121212122222121111111111111111111111", "positions_angstrom": [[6.782, 2.084, 7.699], [8.693, 10.175, 12.84], [2.41, 1.189, 8.497], [6.141, 0.869, 5.46], [8.32, 9.79, 11.3], [6.708, 7.78, 6.728], [5.956, 6.896, 12.284], [10.08, 0.067, 13.66], [10.451, 4.738, 10.006], [5.764, 1.384, 14.317], [8.569, 9.164, 17.093], [4.824, 8.987, 5.581], [7.979, 6.825, 7.146], [3.759, 2.586, 11.862], [4.866, 5.876, 10.248], [9.12, 8.48, 10.828], [10.348, 5.186, 8.382], [2.462, 0.477, 9.938], [8.826, 7.11, 10.034], [9.706, 1.882, 8.102], [1.674, 1.635, 10.75], [4.234, 1.55, 14.764], [10.114, 6.247, 10.539], [5.014, 4.557, 7.897], [4.912, 1.51, 11.302], [10.426, 5.354, 6.766], [1.465, 5.712, 6.314], [10.093, 2.923, 14.741], [2.084, 9.414, 9.608], [2.702, 5.34, 8.592], [9.383, 3.665, 10.462], [10.083, 3.88, 6.21], [1.42, 4.246, 10.728], [9.359, 0.531, 8.936], [7.016, 2.098, 6.087], [4.957, 0.007, 6.188], [5.346, 5.989, 5.638], [6.513, 0.741, 8.557], [1.21, 9.049, 8.22], [5.143, 7.518, 6.248], [9.977, 2.309, 6.556], [7.49, 6.27, 10.344], [10.136, 1.705, 13.589], [6.762, 9.529, 11.12], [9.336, 6.486, 6.271], [7.905, 10.429, 8.575], [3.901, 0.312, 10.685], [2.366, 6.455, 7.465], [0.948, 1.643, 6.221], [5.817, 1.182, 12.595], [5.986, 1.45, 10.002], [7.331, 5.355, 7.335], [8.559, 7.586, 14.906], [8.602, 1.874, 5.747], [3.65, 3.429, 9.687], [1.222, 7.476, 8.01], [6.362, 3.542, 5.686], [3.753, 7.246, 7.111], [2.174, 0.802, 6.901], [6.27, 5.72, 11.254], [5.979, 4.816, 6.616], [10.334, 9.829, 8.495], [5.356, 10.391, 7.786], [4.13, 4.898, 9.213], [1.809, 9.721, 6.873], [0.922, 9.852, 13.268], [2.532, 3.055, 10.824], [3.577, 0.885, 6.08], [9.118, 0.615, 10.558], [9.148, 4.014, 13.987], [9.406, 8.59, 15.812], [8.545, 7.534, 8.466], [7.54, 5.076, 22.343], [6.176, 3.355, 19.644], [2.288, 6.196, 22.64], [2.34, 6.485, 20.46], [5.364, 4.66, 17.043], [9.29, 0.944, 22.641], [9.234, 8.706, 19.785], [7.538, 7.603, 22.151], [7.49, 6.029, 18.676], [4.038, 3.612, 23.74], [4.03, 2.355, 22.156], [5.789, 7.568, 24.102], [2.288, 0.947, 22.641], [1.869, 9.036, 19.82], [5.79, 6.194, 22.634], [4.038, 8.861, 23.737], [2.291, 4.762, 24.169], [7.516, 0.955, 18.179], [4.867, 8.367, 16.148], [0.535, 7.602, 22.153], [7.588, 7.647, 20.032], [2.179, 4.996, 18.916], [4.252, 2.288, 20.008], [5.792, 4.76, 24.163], [0.537, 2.353, 22.158], [3.787, 9.286, 18.446], [2.332, 0.158, 18.533], [5.79, 0.944, 22.639], [9.289, 2.317, 24.111], [2.286, 7.569, 24.109], [5.789, 10.008, 24.166], [2.29, 10.01, 24.167], [4.038, -0.17, 22.347], [7.538, 2.352, 22.155], [5.677, 6.467, 20.552], [9.386, 5.101, 18.777], [7.568, 1.916, 19.964], [0.413, 2.322, 19.908], [3.999, 7.909, 19.898], [9.365, 5.052, 16.806], [0.239, 0.745, 18.445], [0.538, 8.858, 23.738], [7.539, 8.857, 23.736], [9.29, 10.007, 24.168], [6.036, 8.718, 19.417], [2.341, 1.286, 20.415], [3.859, 4.226, 19.71], [9.21, 0.636, 17.202], [9.281, 6.277, 20.535], [7.54, -0.172, 22.349], [4.272, 6.423, 16.235], [5.614, 5.128, 18.966], [9.288, 7.566, 24.106], [0.434, 7.722, 20.039], [0.529, 4.321, 19.895], [7.54, 3.61, 23.736], [5.77, 1.02, 20.54], [9.288, 4.76, 24.165], [5.776, 6.171, 14.96], [0.54, 3.609, 23.742], [4.146, 1.343, 18.243], [5.788, 2.32, 24.107], [8.986, 3.149, 19.082], [0.54, -0.174, 22.348], [0.541, 5.074, 22.349], [2.288, 2.319, 24.113], [9.291, 6.193, 22.636], [4.03, 7.604, 22.153], [9.319, 1.153, 20.609], [4.038, 5.078, 22.348], [2.19, 0.346, 16.558], [1.881, 2.872, 18.44], [0.428, 8.124, 16.014], [4.094, 6.57, 18.41], [5.685, 10.055, 17.539], [2.748, 6.901, 15.062], [9.636, 10.185, 15.205], [6.382, 8.32, 14.238], [6.37, 0.106, 15.128], [2.58, 5.045, 16.922], [9.39, 2.257, 16.048], [2.924, 2.654, 16.28], [4.257, 8.982, 13.123], [0.785, 5.894, 15.842], [8.144, 2.774, 12.164], [1.034, 3.554, 15.056], [0.57, 6.408, 18.403], [6.735, 2.673, 14.418], [6.447, 4.222, 11.697], [7.344, 4.63, 15.583], [2.6, 9.248, 14.839], [4.636, 8.447, 11.151]]}, "notes_on_the_results": {"known_limit": "Where our DFT code holds a lanthanide's 4f shell in the core, it uses pslibrary's PAW files with an added f projector. That projector was set by agreement with VASP, so a repeat in VASP isn't wholly independent. "}, "run_times": ["melt and quench of 2 cells with the learned potential PET-MAD, 64 runs (164 atoms): 2,258 to 6,462 s each on 4 vCPUs (AMD EPYC, Intel Xeon).", "r²SCAN relaxation in our DFT code, 128 runs (164 atoms): 135 to 974 s each on 16 vCPUs (AMD EPYC, Intel Xeon).", "HSE06 single point in our DFT code, 4 runs (164 atoms): 419 to 680 s each on 16 vCPUs (AMD EPYC, Intel Xeon)."]}